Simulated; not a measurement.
{"subject": "A substitution in water: the Si–O bond of CCC[Si:1](OC)(OC)[O:2]C, attacked in water by H₃O⁺ (hydrolysis), with 3 further water molecules", "context": "The etchant is met in acid baths. Clusters and etchants are crossed systematically, so this needn't be a workable etch, and one step's rate isn't a film's etch rate.", "cluster_smiles": "CCC[Si:1](OC)(OC)[O:2]C", "etchant_smiles": "[OH3+:3]", "numbered_atoms": "1 is the centre, 2 leaves it, and 3 or an atom like it attacks. Protons on N, O, S and halogens are free to move, so the names are of the starting forms.", "total_charge": 1, "method": {"search": "A learned potential (OrbMol-v2), with a correction for the solvent that we fitted to DFT, searched at random for the complexes, intermediates and saddles, with protons passing directly or by way of the other molecules. It kept only paths on which the named etchant breaks the named bond, though a water may bind the centre too, and which leave the cluster's other bonds whole. So an attack by another of the molecules, on another bond or on a capping group may be faster. Most of that search ran on a quicker network that we taught to copy the potential, which then refined the lowest. All structures are closed shells, so no path by way of radicals, or of the solid's own electrons and holes, was searched.", "structures_and_vibrations": "B3LYP-D4 in PySCF, in a C-PCM continuum of water with SMD's radii (but at least 2 Å for metals), then converged the lowest candidates, followed each saddle downhill to both its ends by relaxations in short steps, and gave the vibrations, by differences of its forces. Its basis is def2-SVP on H to F, and def2-TZVP on heavier atoms without the main groups' f functions, with diffuse functions on N, chalcogens and halogens. Every structure, vibration and energy here is from DFT or beyond. ", "energies": "Final energies are single points by PySCF, in the def2-TZVPD basis with density fitting, in SMD's continuum of water at 25 °C, with SMD18's radii for Br and I and at least 2 Å for each metal. Elements past Kr have def2's scalar-relativistic core potentials, and there is no other relativity, no spin–orbit coupling and no counterpoise correction. The second continuum is C-PCM, with 1.2 times the van der Waals radii (1.32 Å for H, and at least 2.4 Å for metals) and no surface tensions. The values in a vacuum are on the same structures. There most ions with two or more negative charges don't bind their last electrons, which only the basis holds in. CCSD(T) is a composite estimate of its basis limit in a vacuum, with ωB97M-V's solvation energy added: Hartree–Fock in quadruple zeta, MP2's correlation extrapolated from triple and quadruple zeta (both by PySCF), and Psi4's DLPNO-CCSD(T) less its local MP2 in triple zeta, with its normal cut-offs, but for a tight one on pairs and looser ones on triples. The bases are jun-cc-pV(n+d)Z for H, B to F and Al to Cl, cc-pwCVnZ for the d block, and aug-cc-pwCVnZ less its highest diffuse shell for the heavier p block, with core potentials from Cu on. The d block's outer cores and the heavier p block's d shells are correlated, and other cores are frozen. On 14 small reactions of ours, the local approximation was 0.014 eV (0.6% of their mean size) from canonical CCSD(T) on average, and at most 0.04 eV (3%), and bound every complex a little too weakly.", "charges_and_bond_orders": "Charges, Wiberg's bond orders (both in intrinsic atomic orbitals) and frontier levels are ωB97M-V's in SMD. Atoms are numbered by their lines in that point's own structure, and angles are in degrees.", "free_energies": "A free energy adds to each method's energy the zero-point and thermal terms of a rigid rotor and harmonic oscillator, with Grimme's free-rotor entropy for soft modes, at 1 mol/L. Each state is the lowest arrangement that was found for it, with no symmetry number or entropy of conformers, so values are for one bond. Changes of conformer and of hydrogen bonds, the moves of protons away from an intermediate's centre or within the reactants' and products' complexes, and a metal's uptake of water are all taken to be fast.", "barriers_and_rates": "The barrier is the largest rise in free energy along the path, from the separate reactants, their complex, or any intermediate that is reached before that rise's top. B3LYP-D4, with estimated thermal terms, judges which minima off the path are so reached. But where such a minimum seemed deep enough to raise the barrier, and its way in lay within about 30 kJ/mol of that top, ωB97M-V at 25 °C settles it for all methods. Every method's barrier is along the path that is lowest by ωB97M-V, which needn't be its own lowest. Rates are Eyring's, with no tunnelling or recrossing. The continuum is that of pure water at 25 °C at every temperature, which is a rough stand-in for a hot or concentrated bath, and its own entropy is counted in the energy. Bringing molecules together costs a gas's entropy here, so a barrier from the separate reactants probably grows too fast with temperature, by roughly 15 kJ/mol in 100 K, and these rates give no reliable activation energy."}, "known_errors": "These calculations missed their check against measurements, in every method. On 31 measured rates of molecules in water, ωB97M-V's barriers are 13 kJ/mol (17%) off on average, which is over a hundredfold in rate. It orders 49 of 53 clearly different pairs of molecules' rates rightly, but its differences are about as far off as the measured ones are large. Against 19 etch rates of Si, Ge and their compounds, each taken as one site's barrier, it's 27 kJ/mol (30%) off, and orders only 16 of 21 clear pairs rightly, so it doesn't predict selectivities. Its 22 activation energies are 30 kJ/mol (51%) too low on average. No molecule tested an oxidation, fluoride's attack on Si, or any bond of Si or Ge but Si–O, and nothing tested HfO₂, ZrO₂, a low-k film or any III–V compound but AlN. For Si–O bonds, ωB97M-V's barriers are 13 kJ/mol (19%) too high on average for four methylsiloxanes with H₃O⁺ and OH⁻, but 30 (30%) too low against six etch rates of silica. H₃O⁺ has to stay beside the bond, and one of its own few waters attacks, so its barrier is probably higher than in a bath. Water's own path also runs in such a bath, so a barrier above water's doesn't mean that this etchant slows the step. In our own tests, three new searches in place of the one, with an earlier and less thorough way of following them up, moved 102 barriers by 4 kJ/mol (6%) on average, 13 of them by over 10, and by at most 26. Converging and vibrating the structures again in a triple-zeta basis on every atom moved 21 smaller cases' barriers by 1.2 kJ/mol (1.4%) on average, and by at most 4. The forces leave out the grid's response. Adding it, on a finer grid, moved 34 structures' free energies by 0.3 kJ/mol on average (0.4% of a typical barrier), and by at most 3.", "separate_reactants": {"about": "The zero of every level is the cluster alone at 1 mol/L, and the etchant together with its waters at 1 mol/L, each in the continuum.", "cluster": {"centre": "Si4", "centre's_charge": 1.82, "centre's_neighbours": [{"atoms": "Si4–O9", "group": "O(C), which leaves", "length_ang": 1.646, "bond_order": 0.74, "charge": -0.76, "hydrogen_bonds_accepted": 0}, {"atoms": "Si4–C3", "group": "CH₂(C)", "length_ang": 1.848, "bond_order": 0.78, "charge": -0.75, "angle_from_the_leaving_atom": 107}, {"atoms": "Si4–O5", "group": "O(C)", "length_ang": 1.646, "bond_order": 0.73, "charge": -0.76, "hydrogen_bonds_accepted": 0, "angle_from_the_leaving_atom": 111}, {"atoms": "Si4–O7", "group": "O(C)", "length_ang": 1.646, "bond_order": 0.73, "charge": -0.76, "hydrogen_bonds_accepted": 0, "angle_from_the_leaving_atom": 111}], "highest_filled_eV": -10.273, "lowest_empty_eV": 1.067}, "etchant_with_its_waters": {"molecules": "H₃O⁺ + 3 H₂O", "highest_filled_eV": -12.24, "imaginary_modes_counted_as_real_per_cm": ["30i"]}}, "mechanism": "associative: the centre takes a new group, and the bond breaks afterwards", "lowest_path_found": [{"point": "the reactants' complex", "molecules": "SiC₆H₁₆O₃ + H₃O⁺ + 3 H₂O", "free_energy_at_25_C_kJ_per_mol": {"ωB97M-V": 23.4, "PBE0-D3(BJ)": 15.0, "r²SCAN-D4": 15.5, "LC-ωPBE-D3(BJ)": 23.1, "ωB97M-V in C-PCM": 23.0}, "energy_without_thermal_terms_by_ωB97M-V_kJ_per_mol": -49.6, "centre": "Si4", "centre's_charge": 1.82, "centre's_neighbours": [{"atoms": "Si4–O9", "group": "O(C), which leaves", "length_ang": 1.647, "bond_order": 0.72, "charge": -0.72, "hydrogen_bonds_accepted": 1}, {"atoms": "Si4–C3", "group": "CH₂(C)", "length_ang": 1.847, "bond_order": 0.8, "charge": -0.74, "angle_from_the_leaving_atom": 115}, {"atoms": "Si4–O5", "group": "O(C)", "length_ang": 1.648, "bond_order": 0.72, "charge": -0.72, "hydrogen_bonds_accepted": 1, "angle_from_the_leaving_atom": 105}, {"atoms": "Si4–O7", "group": "O(C)", "length_ang": 1.648, "bond_order": 0.72, "charge": -0.72, "hydrogen_bonds_accepted": 1, "angle_from_the_leaving_atom": 105}]}, {"point": "saddle 1", "what": "Between the two ends of its descents, Si4–O12 forms.", "unstable_mode_per_cm": "118i", "that_mode_mostly_changes": ["Si4–O12"], "free_energy_at_25_C_kJ_per_mol": {"ωB97M-V": 83.1, "PBE0-D3(BJ)": 90.3, "r²SCAN-D4": 88.2, "LC-ωPBE-D3(BJ)": 88.8, "ωB97M-V in C-PCM": 82.7}, "energy_without_thermal_terms_by_ωB97M-V_kJ_per_mol": 8.7, "centre": "Si4", "centre's_charge": 1.76, "centre's_neighbours": [{"atoms": "Si4–O9", "group": "OH(C), which leaves", "length_ang": 1.81, "bond_order": 0.47, "charge": -0.56, "hydrogen_bonds_accepted": 0}, {"atoms": "Si4–C3", "group": "CH₂(C)", "length_ang": 1.852, "bond_order": 0.83, "charge": -0.71, "angle_from_the_leaving_atom": 102}, {"atoms": "Si4–O5", "group": "O(C)", "length_ang": 1.641, "bond_order": 0.73, "charge": -0.72, "hydrogen_bonds_accepted": 1, "angle_from_the_leaving_atom": 96}, {"atoms": "Si4–O7", "group": "O(C)", "length_ang": 1.623, "bond_order": 0.79, "charge": -0.73, "hydrogen_bonds_accepted": 0, "angle_from_the_leaving_atom": 90}, {"atoms": "Si4–O12", "group": "OH₂", "length_ang": 2.359, "bond_order": 0.19, "charge": -0.74, "hydrogen_bonds_accepted": 0, "angle_from_the_leaving_atom": 173}]}, {"point": "intermediate 1", "what": "an adduct", "molecules": "SiC₆H₁₉O₄⁺ + 3 H₂O", "free_energy_at_25_C_kJ_per_mol": {"ωB97M-V": 71.1, "PBE0-D3(BJ)": 75.5, "r²SCAN-D4": 74.0, "LC-ωPBE-D3(BJ)": 75.3, "ωB97M-V in C-PCM": 68.9}, "energy_without_thermal_terms_by_ωB97M-V_kJ_per_mol": 0.2, "centre": "Si4", "centre's_charge": 1.77, "centre's_neighbours": [{"atoms": "Si4–O9", "group": "OH(C), which leaves", "length_ang": 2.174, "bond_order": 0.24, "charge": -0.56, "hydrogen_bonds_accepted": 0}, {"atoms": "Si4–C3", "group": "CH₂(C)", "length_ang": 1.856, "bond_order": 0.81, "charge": -0.71, "angle_from_the_leaving_atom": 86}, {"atoms": "Si4–O5", "group": "O(C)", "length_ang": 1.64, "bond_order": 0.77, "charge": -0.74, "hydrogen_bonds_accepted": 0, "angle_from_the_leaving_atom": 79}, {"atoms": "Si4–O7", "group": "O(C)", "length_ang": 1.653, "bond_order": 0.71, "charge": -0.72, "hydrogen_bonds_accepted": 1, "angle_from_the_leaving_atom": 86}, {"atoms": "Si4–O14", "group": "OH₂", "length_ang": 1.805, "bond_order": 0.5, "charge": -0.71, "hydrogen_bonds_accepted": 0, "angle_from_the_leaving_atom": 177}], "imaginary_modes_counted_as_real_per_cm": ["8i"]}, {"point": "saddle 2", "what": "Between the two ends of its descents, Si4–O9 breaks and H39 moves from O14 to O11.", "unstable_mode_per_cm": "40i", "that_mode_mostly_changes": ["Si4–O9"], "free_energy_at_25_C_kJ_per_mol": {"ωB97M-V": 74.5, "PBE0-D3(BJ)": 78.6, "r²SCAN-D4": 77.0, "LC-ωPBE-D3(BJ)": 78.7, "ωB97M-V in C-PCM": 72.2}, "energy_without_thermal_terms_by_ωB97M-V_kJ_per_mol": 0.8, "centre": "Si4", "centre's_charge": 1.77, "centre's_neighbours": [{"atoms": "Si4–O9", "group": "OH(C), which leaves", "length_ang": 2.221, "bond_order": 0.22, "charge": -0.56, "hydrogen_bonds_accepted": 0}, {"atoms": "Si4–C3", "group": "CH₂(C)", "length_ang": 1.855, "bond_order": 0.81, "charge": -0.71, "angle_from_the_leaving_atom": 85}, {"atoms": "Si4–O5", "group": "O(C)", "length_ang": 1.638, "bond_order": 0.77, "charge": -0.74, "hydrogen_bonds_accepted": 0, "angle_from_the_leaving_atom": 78}, {"atoms": "Si4–O7", "group": "O(C)", "length_ang": 1.651, "bond_order": 0.71, "charge": -0.72, "hydrogen_bonds_accepted": 1, "angle_from_the_leaving_atom": 85}, {"atoms": "Si4–O14", "group": "OH₂", "length_ang": 1.796, "bond_order": 0.51, "charge": -0.72, "hydrogen_bonds_accepted": 0, "angle_from_the_leaving_atom": 177}], "other_changing_bonds": [{"atoms": "O11–H39", "length_ang": 1.522, "bond_order": 0.19}, {"atoms": "O14–H39", "length_ang": 1.032, "bond_order": 0.63}]}, {"point": "the products' complex", "molecules": "SiC₅H₁₄O₃ + CH₄O + H₃O⁺ + 2 H₂O", "energy_without_thermal_terms_by_ωB97M-V_kJ_per_mol": -47.6, "centre": "Si4", "centre's_charge": 1.81, "centre's_neighbours": [{"atoms": "Si4–O9", "group": "OH(C), which leaves", "length_ang": 4.369, "bond_order": 0, "charge": -0.58, "hydrogen_bonds_accepted": 1}, {"atoms": "Si4–C3", "group": "CH₂(C)", "length_ang": 1.849, "bond_order": 0.8, "charge": -0.74}, {"atoms": "Si4–O5", "group": "O(C)", "length_ang": 1.666, "bond_order": 0.68, "charge": -0.71, "hydrogen_bonds_accepted": 1}, {"atoms": "Si4–O7", "group": "O(C)", "length_ang": 1.655, "bond_order": 0.7, "charge": -0.73, "hydrogen_bonds_accepted": 1}, {"atoms": "Si4–O12", "group": "OH", "length_ang": 1.634, "bond_order": 0.81, "charge": -0.91, "hydrogen_bonds_accepted": 0}]}], "barrier": {"range_over_the_methods_kJ_per_mol": 7.6, "that_range_as_percent_of_ωB97M-V's_barrier": 9, "by_ωB97M-V_it_runs": "from the separate reactants to saddle 1", "its_parts_by_ωB97M-V_kJ_per_mol": {"energy_in_a_vacuum": -53.4, "the_continuum": 62.1, "zero_point_energy": 14.7, "thermal_enthalpy": -3.4, "minus_T_times_entropy": 63.0}, "the_same_rise_by_the_structures'_B3LYP-D4_kJ_per_mol": 85.7}, "rates": [{"celsius": 25, "barrier_by_ωB97M-V_kJ_per_mol": 83.1, "log10_of_the_rate_per_second_with_1_mol_per_L_of_etchant": {"ωB97M-V": -1.8, "PBE0-D3(BJ)": -3.0, "r²SCAN-D4": -2.7, "LC-ωPBE-D3(BJ)": -2.8, "ωB97M-V in C-PCM": -1.7}, "log10_of_the_dilute_rate_constant_from_the_separate_reactants_by_ωB97M-V_L_per_mol_s": -1.8}, {"celsius": 80, "barrier_by_ωB97M-V_kJ_per_mol": 94.0, "log10_of_the_rate_per_second_with_1_mol_per_L_of_etchant": {"ωB97M-V": -1.0, "PBE0-D3(BJ)": -2.1, "r²SCAN-D4": -1.8, "LC-ωPBE-D3(BJ)": -1.9, "ωB97M-V in C-PCM": -1.0}}, {"celsius": 160, "barrier_by_ωB97M-V_kJ_per_mol": 109.5, "log10_of_the_rate_per_second_with_1_mol_per_L_of_etchant": {"ωB97M-V": -0.2, "PBE0-D3(BJ)": -1.1, "r²SCAN-D4": -0.9, "LC-ωPBE-D3(BJ)": -0.9, "ωB97M-V in C-PCM": -0.2}}], "net_reaction": {"about": "That bond's reaction with the neutral reagent, between separate molecules in the continuum with no explicit water, each at 1 mol/L but for water, which is pure. Against eight measured equilibria, ωB97M-V's net reactions are 28 kJ/mol (109%) too favourable for the four in which HF replaces a borate's OH, and 6 (47%) off on average for the rest.", "smiles": "CCC[Si](OC)(OC)OC + O >> CCC[Si](O)(OC)OC + CO", "free_energy_at_25_C_kJ_per_mol": {"ωB97M-V": -8.6, "PBE0-D3(BJ)": -9.7, "r²SCAN-D4": -9.8, "LC-ωPBE-D3(BJ)": -8.4, "CCSD(T)": -8.0, "ωB97M-V in C-PCM": -9.6}, "energy_without_thermal_terms_by_ωB97M-V_kJ_per_mol": 4.7}, "starts_in_the_search": 9679, "series": ["CCC[Si:1](OC)(OC)[O:2]C with each etchant"], "structures_ang": {"the separate cluster": ["C 0.075 1.224 3.331", "C 0.007 1.240 1.803", "C 0.057 -0.168 1.184", "Si -0.018 -0.192 -0.663", "O 1.181 0.677 -1.381", "C 2.574 0.449 -1.163", "O -1.357 0.538 -1.281", "C -2.696 0.166 -0.955", "O 0.051 -1.773 -1.117", "C 0.018 -2.237 -2.468", "H 0.037 2.243 3.748", "H 1.008 0.750 3.680", "H -0.766 0.652 3.758", "H -0.918 1.751 1.483", "H 0.839 1.847 1.406", "H -0.776 -0.784 1.570", "H 0.980 -0.689 1.496", "H 2.832 0.559 -0.097", "H 2.867 -0.560 -1.498", "H 3.139 1.192 -1.742", "H -2.874 0.230 0.131", "H -2.913 -0.862 -1.291", "H -3.379 0.858 -1.467", "H 0.066 -3.335 -2.457", "H -0.912 -1.926 -2.970", "H 0.878 -1.849 -3.039"], "the reactants' complex": ["C -4.067 0.854 1.867", "C -2.581 0.549 1.675", "C -2.200 0.360 0.195", "Si -0.414 0.030 -0.142", "O 0.586 1.093 0.623", "C 0.492 2.524 0.572", "O -0.055 0.143 -1.746", "C -0.703 -0.563 -2.814", "O 0.106 -1.464 0.315", "C 0.031 -2.058 1.619", "O 2.038 -2.644 -1.193", "O 3.618 -0.636 -0.982", "O 3.050 0.220 1.367", "O 2.398 1.081 -2.445", "H -4.353 1.776 1.333", "H -4.693 0.035 1.474", "H -4.316 0.989 2.932", "H -2.318 -0.356 2.248", "H -1.980 1.366 2.108", "H -2.787 -0.464 -0.249", "H -2.476 1.264 -0.380", "H -0.541 2.854 0.758", "H 1.147 2.934 1.352", "H 0.822 2.892 -0.412", "H -0.476 -1.639 -2.754", "H -1.793 -0.415 -2.774", "H -0.319 -0.165 -3.763", "H -1.013 -2.300 1.871", "H 0.624 -2.981 1.602", "H 0.442 -1.378 2.380", "H 1.721 -2.778 -2.100", "H 1.469 0.828 -2.217", "H 1.266 -2.278 -0.696", "H 3.452 -0.326 -0.015", "H 3.197 0.088 -1.581", "H 2.128 0.535 1.193", "H 2.960 -0.492 2.020", "H 2.502 1.994 -2.133", "H 3.034 -1.474 -1.111"], "saddle 1": ["C 0.589 3.043 -0.588", "C 1.566 2.058 0.056", "C 0.885 0.921 0.845", "Si -0.170 -0.227 -0.155", "O -0.392 -1.686 0.564", "C -1.332 -2.687 0.154", "O -0.447 -0.078 -1.746", "C 0.365 0.001 -2.911", "O -1.829 0.410 0.190", "C -2.435 0.484 1.500", "O 0.872 -2.176 2.954", "O 1.864 -1.228 -0.806", "O -2.954 2.057 -1.362", "O 3.135 -2.164 1.403", "H -0.029 2.559 -1.361", "H -0.094 3.473 0.164", "H 1.126 3.875 -1.070", "H 2.225 1.631 -0.719", "H 2.229 2.607 0.746", "H 1.643 0.314 1.361", "H 0.249 1.357 1.634", "H -2.355 -2.281 0.146", "H -1.080 -3.063 -0.849", "H -1.276 -3.513 0.875", "H -0.253 0.412 -3.721", "H 1.228 0.665 -2.751", "H 0.724 -0.997 -3.202", "H -2.084 -0.373 2.085", "H -3.523 0.430 1.372", "H -2.147 1.424 1.989", "H -2.262 1.071 -0.480", "H 0.585 -3.033 3.304", "H 0.325 -2.029 2.148", "H 2.337 -1.589 -0.009", "H 2.508 -0.641 -1.230", "H -2.302 2.668 -1.744", "H -3.364 1.617 -2.125", "H 3.488 -3.060 1.295", "H 2.388 -2.253 2.047"], "intermediate 1": ["C -0.764 2.295 -3.248", "C 0.009 1.399 -2.281", "C -0.905 0.709 -1.250", "Si 0.029 -0.331 -0.029", "O 1.647 -0.574 -0.154", "C 2.708 0.157 0.458", "O -0.724 -1.488 0.879", "C -2.056 -1.365 1.391", "O 0.100 -1.836 -1.595", "C -0.957 -2.785 -1.799", "O 0.859 0.174 3.618", "O 0.453 3.407 0.857", "O 0.878 -2.449 2.924", "O 0.049 0.892 1.299", "H -1.515 1.714 -3.809", "H -0.092 2.774 -3.979", "H -1.299 3.093 -2.706", "H 0.774 2.000 -1.759", "H 0.565 0.634 -2.849", "H -1.648 0.086 -1.773", "H -1.477 1.470 -0.694", "H 2.622 1.235 0.250", "H 3.653 -0.212 0.037", "H 2.717 0.004 1.547", "H -2.299 -2.293 1.924", "H -2.131 -0.516 2.089", "H -2.777 -1.224 0.570", "H -1.896 -2.220 -1.846", "H -0.799 -3.313 -2.750", "H -1.005 -3.504 -0.969", "H 0.958 -2.290 -1.555", "H 0.930 -0.810 3.502", "H 1.761 0.479 3.802", "H 0.718 3.559 -0.065", "H -0.361 3.924 0.971", "H 0.289 -2.253 2.160", "H 0.379 -3.064 3.483", "H 0.206 1.879 1.115", "H 0.400 0.644 2.234"], "saddle 2": ["C -0.768 2.305 -3.235", "C 0.009 1.410 -2.270", "C -0.904 0.711 -1.244", "Si 0.033 -0.315 -0.015", "O 1.644 -0.576 -0.157", "C 2.717 0.141 0.453", "O -0.715 -1.483 0.882", "C -2.056 -1.378 1.372", "O 0.094 -1.848 -1.621", "C -0.965 -2.795 -1.809", "O 0.865 0.191 3.621", "O 0.436 3.415 0.864", "O 0.879 -2.434 2.941", "O 0.061 0.901 1.306", "H -1.515 1.721 -3.800", "H -0.098 2.791 -3.963", "H -1.309 3.098 -2.692", "H 0.769 2.014 -1.745", "H 0.570 0.650 -2.839", "H -1.639 0.080 -1.769", "H -1.485 1.466 -0.689", "H 2.642 1.220 0.249", "H 3.656 -0.238 0.025", "H 2.730 -0.018 1.541", "H -2.291 -2.306 1.909", "H -2.155 -0.525 2.062", "H -2.766 -1.256 0.540", "H -1.902 -2.228 -1.864", "H -0.814 -3.341 -2.752", "H -1.017 -3.502 -0.968", "H 0.948 -2.307 -1.567", "H 0.934 -0.795 3.511", "H 1.768 0.495 3.805", "H 0.756 3.563 -0.041", "H -0.397 3.912 0.917", "H 0.292 -2.243 2.173", "H 0.377 -3.044 3.502", "H 0.207 1.892 1.122", "H 0.411 0.655 2.245"], "the products' complex": ["C 2.802 1.247 1.911", "C 2.977 1.740 0.474", "C 2.725 0.665 -0.602", "Si 1.022 -0.058 -0.633", "O 0.738 -1.139 0.601", "C 1.597 -2.248 0.917", "O -0.152 1.069 -0.332", "C -0.501 2.118 -1.247", "O -3.105 -1.443 -0.264", "C -3.719 -0.203 -0.639", "O -1.588 -1.173 1.728", "O 0.796 -0.780 -2.081", "O -1.503 -2.243 -2.343", "O -1.429 1.364 2.069", "H 1.761 0.947 2.117", "H 3.067 2.034 2.635", "H 3.444 0.373 2.113", "H 4.002 2.129 0.348", "H 2.305 2.597 0.297", "H 2.910 1.086 -1.606", "H 3.447 -0.165 -0.491", "H 2.579 -1.886 1.255", "H 1.122 -2.820 1.725", "H 1.727 -2.900 0.039", "H 0.361 2.781 -1.428", "H -1.314 2.702 -0.796", "H -0.846 1.698 -2.204", "H -2.958 0.558 -0.870", "H -4.371 -0.348 -1.514", "H -4.326 0.138 0.210", "H -0.662 -1.229 1.313", "H -2.244 -1.315 0.923", "H -2.545 -1.767 -1.013", "H -2.244 1.866 1.918", "H -0.024 -1.315 -2.219", "H -1.945 -2.102 -3.197", "H -1.317 -3.196 -2.313", "H -0.931 1.403 1.216", "H -1.658 -0.184 1.981"]}, "run_times": ["search by a learned potential (OrbMol-v2) plus a model of solvation (39 atoms): 1,189 s on 32 vCPUs (AMD EPYC).", "convergence of saddles, with the descents to their ends, by B3LYP-D4 in C-PCM water, in PySCF, 2 runs (39 atoms): 1,410 to 1,767 s each on 16 vCPUs (AMD EPYC).", "relaxation of the lowest candidates by B3LYP-D4 in C-PCM water, in PySCF, 3 runs (39 atoms): 601 to 1,403 s each on 16 vCPUs (AMD EPYC).", "vibrations by B3LYP-D4 in C-PCM water, in PySCF, 5 runs (39 atoms): 1,215 to 1,658 s each on 32 vCPUs (AMD EPYC).", "search by a learned potential (OrbMol-v2) plus a model of solvation, 3 runs (13 to 26 atoms): 212 to 310 s each on 16 vCPUs (AMD EPYC).", "relaxation of the lowest candidates by B3LYP-D4 in C-PCM water, in PySCF, 2 runs (23 to 26 atoms): 215 to 416 s each on 8 vCPUs (AMD EPYC).", "vibrations by B3LYP-D4 in C-PCM water, in PySCF, 2 runs (23 to 26 atoms): 368 to 650 s each on 16 vCPUs (AMD EPYC).", "relaxation of the lowest candidates by B3LYP-D4 in C-PCM water, in PySCF, 3 runs (3 to 13 atoms): 15 to 107 s each on 4 vCPUs (AMD EPYC).", "vibrations by B3LYP-D4 in C-PCM water, in PySCF, 3 runs (3 to 13 atoms): 7 to 149 s each on 4 vCPUs (AMD EPYC, Intel Xeon).", "search by a learned potential (OrbMol-v2) plus a model of solvation, 2 runs (3 to 6 atoms): 10 to 13 s each on 4 vCPUs (AMD EPYC).", "def2-TZVPD single points in PySCF, in four functionals in SMD water, and in ωB97M-V also in C-PCM and a vacuum, 5 runs (39 atoms): 1,237 to 1,384 s each on 8 vCPUs (AMD EPYC, Intel Xeon).", "def2-TZVPD single points in PySCF, in four functionals in SMD water, and in ωB97M-V also in C-PCM and a vacuum, 5 runs (3 to 26 atoms): 18 to 657 s each on 4 vCPUs (AMD EPYC)."]}